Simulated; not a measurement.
{"series": "on hydroxylated monoclinic HfO₂(-111), with 2.3 terminal OH and 2.3 bridging OH per nm²: first Hf(NEtMe)₄ binds at O–H and loses NEtMe as HNEtMe; and in this step the radical R replaces the grafted group's NEtMe, which leaves as a radical", "what_changes": "the radical R", "about": "These values are gathered from the members' own records, and the series may have further members that aren't given here. A pair of members is compared in the methods that have both. The methods disagree on it if two put it in opposite orders, each by more than any stated margin, and it's otherwise too close to tell if one is within that margin. Signs are counted likewise. A percentage is null where the mean size is within the margin. Agreement between methods doesn't show that they're right.", "quantities": [{"quantity": "the reaction energy, in eV", "methods_and_checks": ["Plane-wave PAW DFT on slabs in the DFT code, with no zero-point terms. A learned potential proposed the structures, r²SCAN+rVV10 converged them, and any other method is a single point on those. This sort of step hasn't been checked against measurements. Where 17 of our saddles' energies from the gas were set against experiments, mostly for small molecules on silicon and metals, r²SCAN+rVV10 was off by 0.38 eV on average (70% of their mean size), and too low in 16. On the same structures the error was 0.30 eV (55%) in rev-vdW-DF2, 0.28 eV (51%) in RPBE. RPBE has no dispersion term, so can put a state that dispersion binds, as it does a large adsorbed molecule, far too high. The methods' agreement is therefore also counted without it."], "members": [{"member": "O", "note": "Its own record lists a doubt. In RPBE another of its products lies lower.", "r²SCAN+rVV10": -2.75, "HSE06-D3(BJ)": -2.34, "rev-vdW-DF2": -2.82, "RPBE": -3.6}, {"member": "OH", "note": "In RPBE another of its products lies lower.", "r²SCAN+rVV10": -2.06, "HSE06-D3(BJ)": -1.9, "rev-vdW-DF2": -2.11, "RPBE": -2.92, "ωB97M-V": -1.9}], "agreement": {"margin": 0.03, "all methods but RPBE": {"on_each_member's_sign": {"agree": 2, "disagree": 0}, "on_each_pair's_order": {"agree": 1, "disagree": 0}}, "all methods": {"on_each_member's_sign": {"agree": 2, "disagree": 0}, "on_each_pair's_order": {"agree": 1, "disagree": 0}}, "HSE06-D3(BJ) against r²SCAN+rVV10": {"on_each_member's_sign": {"agree": 2, "disagree": 0}, "on_each_pair's_order": {"agree": 1, "disagree": 0}, "mean_difference": 0.285, "mean_absolute_difference_as_percent_of_the_mean_size": 11.9, "mean_absolute_difference_in_changes_between_members_as_percent_of_their_mean_size": 36.2}, "rev-vdW-DF2 against r²SCAN+rVV10": {"on_each_member's_sign": {"agree": 2, "disagree": 0}, "on_each_pair's_order": {"agree": 1, "disagree": 0}, "mean_difference": -0.06, "mean_absolute_difference_as_percent_of_the_mean_size": 2.5, "mean_absolute_difference_in_changes_between_members_as_percent_of_their_mean_size": 2.9}, "RPBE against r²SCAN+rVV10": {"on_each_member's_sign": {"agree": 2, "disagree": 0}, "on_each_pair's_order": {"agree": 1, "disagree": 0}, "mean_difference": -0.855, "mean_absolute_difference_as_percent_of_the_mean_size": 35.6, "mean_absolute_difference_in_changes_between_members_as_percent_of_their_mean_size": 1.4}}}]}